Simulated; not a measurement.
{"formula": "Rh4ZnIn3", "space_group": "P4/mmm", "property": "optical response and colour of a metal", "method": {"name": "r²SCAN", "program": "dft", "known_error": "In our tests on 21 metals, its reflectance near 633 nm missed the measured one by 4 percentage points in the median, but by 19 to 28 in copper, TiN and AuAl₂, and in an earlier test by 38 in VN."}, "notes": ["The spectrum is that of independent particles, without local fields or spin–orbit coupling. The free electrons' damping isn't calculated, but taken as 0.1 eV. The transitions between bands are smeared by 0.1 eV, and their lifetimes, which would smooth peaks and dips, are left out.", "A reflectance is a flat surface's at normal incidence, and the colour is that of its mirror reflection in daylight. They and ε are means over polarisations. The film is free-standing and has that mean ε, and the sunlight is AM1.5G. The sphere is far smaller than the wavelength, and a value for a range is a mean over photon energy.", "The lowest plasmon is taken as the first energy at which ε₁ rises through zero with an ε₂ under 2, or under 5 if that zero is sharp. The strongest peak of energy loss can lie far higher. Over 8 eV ε₁ often grazes zero, so the plasmon can be many eV wide, and another zero could have counted. Its energy hasn't been tested against measurement."], "structure": {"cell": {"a": 3.158, "c": 12.552}, "sites": [["Rh", "2g", 0, 0, 0.1139], ["Rh", "2g", 0, 0, 0.3713], ["Zn", "1c", 0.5, 0.5, 0], ["In", "1d", 0.5, 0.5, 0.5], ["In", "2h", 0.5, 0.5, 0.2392]], "relaxed_in": "r²SCAN", "starting_structure": "a calculated one from the Alexandria database"}, "values": {"unscreened_plasma_energy_of_free_electrons_eV": 4.49, "least_unscreened_plasma_energy_over_polarisations_eV": 4.18, "polarisation_of_plasmon_and_onset": "none, as they are those of the mean ε", "lowest_plasmon_eV": 12.96, "interband_onset_eV": null, "reflectance_percent": {"450 nm": 49, "550 nm": 52, "633 nm": 53, "650 nm": 53}, "permittivity_at_633_nm": {"ε1": 0.45, "ε2": 19}, "interband_ε2": {"0.5 eV": 25, "0.75 eV": 22, "1 eV": 24, "1.25 eV": 22, "1.5 eV": 22, "2 eV": 19, "3 eV": 9.9, "5 eV": 7.6}, "colour_CIELAB": {"L*": 77, "a*": -1, "b*": 3, "C*": 3}, "sunlight_absorbed_by_an_opaque_piece_percent": 45, "daylight_through_a_10_nm_film_percent": 26, "width_of_hyperbolic_range_eV": 0.0, "absorption_of_a_small_sphere_in_water_um2_per_um3": {"400 to 700 nm": 19, "700 to 1350 nm": 6.0}, "mean_interband_ε2_from_800_to_2500_nm": 23}, "ground_state": {"method": "r²SCAN", "program": "dft", "energy_above_hull_meV_per_atom": 0, "magnetic_order": "none"}, "notes_on_the_results": {"notes": ["The free electrons' plasma energy is 4.49 eV (4.6 across c and 4.2 along c). The mean ε₁ first rises through zero at 1.13 eV, but with an ε₂ of 25 that is too damped to count as a plasmon. The lowest zero that is sharp, or has little loss, is the plasmon at 12.96 eV.", "Up to 8 eV, the mean ε₂ of the transitions between bands has local peaks of 10 at 5.2 eV and 9.6 at 7.0 eV. It is already over 1 at 0.3 eV, the lowest energy that is looked at, so no onset is given. A clear window, in which it stays under 1 just above the plasmon, is looked for only where the plasmon lies under 5 eV.", "Between 0.5 and 5 eV, a small sphere of it in water absorbs with its most prominent peak at 3.96 eV, where its cross-section for each volume is 50 μm² per μm³ and ε is 0.30 + 5.8i for the polarisation that absorbs most. The sphere's plasmon needs ε₁ near −3.5 and a small ε₂."]}, "run_times": {"this_property": ["r²SCAN single point with independent-particle optics (8 atoms, 484 k-points, 242-point k-mesh for the optics, 120 bands, k·p interpolation between the k-points): 89 s on 4 vCPUs (AMD EPYC)."]}}